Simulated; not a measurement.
{"formula": "Ho2Sc2BCl5", "space_group": "C2/m", "property": "band gap", "method": {"name": "HSE06, without phonons or spin–orbit coupling", "program": "our DFT code", "known_error": "In our tests HSE06 closed several narrow gaps, of up to 0.3 eV, and an optical one of 0.75 eV. A zero can also be false where the real crystal has a lower symmetry."}, "notes": ["The calculation keeps the crystal's symmetry, so it could miss a gap that needs orbitals or charges to order, or atoms to pair.", "The remaining notes are on the crystal's structure and ground state.", "Ho is calculated as trivalent, with its 4f electrons held in the core, so their moment and levels are left out. Its PAW file is pslibrary's, regenerated with an added f projector that was set by agreement with VASP."], "values": {"band_gap_eV": 0.0}, "structure": {"cell": {"a": 16.346, "b": 3.689, "c": 7.754, "beta": 103.51}, "sites": [["Ho", "4i", 0.5002, 0, 0.2186], ["Sc", "4i", 0.1454, 0, 0.0764], ["B", "2a", 0, 0, 0], ["Cl", "2c", 0, 0, 0.5], ["Cl", "4i", 0.3258, 0, 0.1477], ["Cl", "4i", 0.3291, 0, 0.6816]], "relaxed_in": "r²SCAN", "starting_structure": "a calculated one from the Open Quantum Materials Database"}, "ground_state": {"method": "r²SCAN", "program": "our DFT code", "energy_above_hull_meV_per_atom": 6, "band_gap_eV": 0.0, "magnetic_order_without_4f_moments": "none"}, "run_times": {"this_property": ["Our DFT code, HSE06 single point with band energies (10 atoms, 80 k-points, bands at 11 k-points): 4.3 min on 16 vCPUs (Intel Xeon)."]}}